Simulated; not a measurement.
{"molecule": "AlEt2", "what": "The cross section and rate for the ionisation of diethylaluminium by electrons, with its polarisability, in the gas", "formula": "C4H10Al", "ligands": {"Et": "ethyl"}, "about": "Each species is calculated as one molecule in vacuum, in its lowest form found. Molecules are chosen to fill series, and some have never been made.", "series": ["The ions of MEt2, in the gas", "The ions of AlEtX, in the gas", "The ions of AlX2, in the gas", "The ions of AlH₂₋ₙEtₙ, in the gas", "The ions of AlMe₂₋ₙEtₙ, in the gas", "The ions of AlEtₙ, in the gas", "The ions of AlEt₂₋ₙClₙ, in the gas"], "method": {"structure": "The lowest form found of the neutral, a doublet, from starts that the learned potential OrbMol-v2 proposed. It was relaxed in ωB97X-D3(BJ), in PySCF.", "cross_section": "The binary-encounter-Bethe (BEB) model of Kim and Rudd (Phys. Rev. A 50, 3954), a formula with no fitted constant, on the binding and kinetic energies of Hartree–Fock orbitals from PySCF 2.15.1. Those are in def2-TZVP. The level with the largest share (97%) of the orbital that ωB97X-D3(BJ)'s ion lacks is moved to ωB97M-V's vertical ionisation energy, as is any that lies above that, and the others keep Hartree–Fock's energies, which are often too deep. The rates depend strongly on those levels, so they're rougher than the peak. It's the total over all the ions that a collision gives, but leaves out excitation followed by autoionisation. Orbitals of like energies are listed together. Atoms beyond Ne have that basis uncontracted, and SBKJC core potentials, after Huo and Kim (Chem. Phys. Lett. 319, 576). Ionisation from those cores is left out.", "on_G₀W₀'s_levels": "The same sum, on ωB97X-D3(BJ)'s orbitals in that basis, with their binding energies from PySCF's G₀W₀ (density-fitted, by analytic continuation), and with no level moved. Each estimates a band of the photoelectron spectrum, without spin–orbit coupling, though beyond about 20 eV a real band often breaks up into satellites. Levels that DFT puts deeper than 40 eV only keep DFT's energies, and are marked so. A level's make-up is Löwdin's, in the free atoms' orbitals. Each spin has levels of its own, which only roughly stand for the ion's multiplets.", "dipole_and_polarisability": "ωB97M-V without its VV10 term, in PySCF, with all electrons in x2c-TZVPPall and diffuse functions. The polarisability is the electronic part alone, from the dipole in small static fields."}, "checks_against_measurements": ["On 13 measured peak cross sections of main-group molecules (etchants, CO2 and halides of Si, Ga, Ge and Sn), BEB on Hartree–Fock's levels is off by a mean of 1.54 Å² (20.6%), and it misses the limits that were set beforehand (20% in values, 50% in their differences, and 85% of those with the right sign). Its mean signed error is -9.8%, and its largest is 3.71 Å². Its differences between related molecules are 38% off, and 10 of the 11 that are clearly not zero have the right sign. On those 13, BEB on G₀W₀'s levels is off by 22.7%, and misses the limits too. On 7 more (alcohols, oxides of nitrogen and C2H2), which are too few to judge, the two are off by 12.5% and 20.6%, or 16.1% and 19.5% with a rough value for SiMe4.", "The rates, and the cross sections away from the peak, aren't checked.", "On 240 measured photoelectron bands up to 20 eV, of 50 small closed-shell molecules with no metal (matched in order), G₀W₀ is off by a mean of 0.24 eV (1.6%) and at most 1.0 eV, which passes the limit of 3% that was set beforehand. On 58 measured first bands of closed shells, many with heavy atoms, G₀W₀ is off by a mean of 0.15 eV (1.3%) and at most 0.5 eV, which passes the limit of 3% that was set beforehand. Radicals' aren't checked.", "On 16 measured polarisabilities (of hydrides, halides, three metallocenes and OsO4), ωB97M-V is off by a mean of 0.31 Å³ (3.6%), which passes the limit of 6% that was set beforehand, as do its trends. It had no case like this one, so this counts as unchecked."], "vertical_ionisation_energy_eV": {"ωB97M-V": 6.7, "PBE0-D3(BJ)": 6.87, "r²SCAN-D4": 6.9, "B2GP-PLYP-D3(BJ)": 6.79, "CCSD(T)": 6.84}, "Hartree–Fock_orbitals_[binding_eV,kinetic_eV,electrons]": [[7.5, 14.6, 1, "moved to the ionisation energy"], [9.7, 28.5, 1], [10.3, 29.6, 1], [11.9, 22.8, 1], [12.6, 22.2, 1], [13.0, 27.2, 4], [13.5, 32.1, 2], [14.0, 30.7, 2], [15.4, 24.2, 3], [15.9, 23.2, 5], [22.2, 32.8, 3], [22.6, 31.8, 1], [27.2, 34.0, 4], [304.9, 435.9, 8]], "BEB_cross_section_Å²": {"8 eV": 0.359, "10 eV": 0.893, "12 eV": 1.57, "15 eV": 3.12, "20 eV": 6.58, "30 eV": 11.2, "50 eV": 14.6, "70 eV": 15.0, "100 eV": 14.3, "200 eV": 10.9, "500 eV": 6.23, "1000 eV": 3.74}, "its_peak": {"eV": 66, "Å²": 15.1}, "BEB_rate_coefficient_for_Maxwellian_electrons_m³_per_s": {"kT = 2 eV": {"value": 1.1e-15, "with_the_methods'_highest_and_lowest_ionisation_energies": [9.8e-16, 1.1e-15]}, "kT = 3 eV": {"value": 5.6e-15, "with_the_methods'_highest_and_lowest_ionisation_energies": [5.2e-15, 5.6e-15]}, "kT = 5 eV": {"value": 2.7e-14, "with_the_methods'_highest_and_lowest_ionisation_energies": [2.6e-14, 2.7e-14]}, "kT = 10 eV": {"value": 1.2e-13, "with_the_methods'_highest_and_lowest_ionisation_energies": [1.2e-13, 1.2e-13]}}, "on_G₀W₀'s_levels": {"G₀W₀_levels_[binding_eV,kinetic_eV,electrons,make-up]": [[7.2, 15.5, 1, "47% Al 3p, 25% Al 3s"], [9.2, 29.5, 1, "70% C 2p"], [9.6, 30.3, 1, "71% C 2p"], [11.4, 23.1, 1, "54% C 2p, 23% H 1s"], [11.9, 22.8, 1, "49% C 2p, 25% H 1s"], [12.4, 27.8, 4, "51% C 2p, 46% H 1s"], [12.7, 32.8, 2, "76% C 2p, 21% H 1s"], [13.1, 31.1, 2, "79% C 2p"], [14.5, 24.4, 3, "67% C 2p, 27% H 1s"], [14.7, 21.9, 1, "66% C 2p, 22% H 1s"], [15.0, 24.0, 4, "64% C 2p, 31% H 1s"], [19.9, 33.7, 3, "39% C 2s, 36% H 1s"], [20.2, 32.4, 1, "38% C 2s, 35% H 1s"], [23.7, 34.8, 4, "60% C 2s, 29% H 1s"], [279.0, 435.5, 8, "99% C 1s", "DFT's"]], "BEB_cross_section_Å²": {"8 eV": 0.183, "10 eV": 0.712, "12 eV": 1.43, "15 eV": 3.39, "20 eV": 7.29, "30 eV": 12.4, "50 eV": 16.0, "70 eV": 16.4, "100 eV": 15.5, "200 eV": 11.8, "500 eV": 6.68, "1000 eV": 4.0}, "its_peak": {"eV": 64, "Å²": 16.4}, "BEB_rate_coefficient_for_Maxwellian_electrons_m³_per_s": {"kT = 2 eV": 9.2e-16, "kT = 3 eV": 5.4e-15, "kT = 5 eV": 2.9e-14, "kT = 10 eV": 1.3e-13}, "agreement": "Its first level, at 7.18 eV, is 7% above ωB97M-V's vertical ionisation energy. Its peak is 9% above that on Hartree–Fock's levels, and its rate at kT = 3 eV is 3% below theirs."}, "in_ωB97M-V": {"dipole_moment_D": 0.39, "mean_polarisability_Å³": 14.3}, "atoms_in_ωB97X-D3(BJ)_Å": "Al 0.000 0.000 0.000; C 2.137 -1.488 -1.535; C 1.874 -0.455 -0.433; H 1.711 -1.167 -2.500; H 3.213 -1.668 -1.697; H 1.676 -2.461 -1.295; H 2.372 0.505 -0.674; H 2.336 -0.779 0.521; C -1.686 1.731 1.816; C -0.255 1.334 1.436; H -1.716 2.479 2.627; H -2.228 2.159 0.957; H -2.271 0.860 2.155; H 0.327 2.225 1.130; H 0.285 0.936 2.319", "run_times": ["ωB97X-D3(BJ) relaxations of a neutral species, with its vibrations, and its single points in four functionals and with spin–orbit coupling, and its ions at that structure, its Hartree–Fock orbitals and its dipole in small fields, in PySCF (15 atoms): 680 s on 4 vCPUs (AMD EPYC).", "ωB97X-D3(BJ) single points of a neutral and its cation, with the neutral's Hartree–Fock orbitals and G0W0 levels, in PySCF (15 atoms): 107 s on 4 vCPUs (Intel Xeon)."]}